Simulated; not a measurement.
{"formula": "BiSbO4", "space_group": "C2/c", "property": "point defect", "of": {"defect": "F on O's site", "site": ["O", "8f", 0.0963, 0.0921, 0.9614]}, "method": {"name": "HSE06 supercell at one k-point, with the atoms held where r²SCAN left them after a search in PBEsol, and corrected for its size", "program": "VASP 6.6.1, with our DFT code for the band gap and the permittivities, and pydefect 0.10.1 for the correction", "known_error": "Twenty donors' levels were 0.13 eV from measured ones on average, but the eight deeper than 0.1 eV were 0.3 off and the worst 1.2."}, "notes": ["Charges from +1 to −1 were calculated, in a supercell of 60 atoms whose images lie 9.5 Å apart. There, at one mean-value k-point, away from Γ, VASP relaxed twelve defect structures with PBEsol, and then, with r²SCAN, the best at each charge that the defect held. A relaxation stops, often at its first step in the second functional, once it is predicted to gain under 4 meV more in the first or 8 meV in the second, and that gain is counted. One that runs out of steps may have up to 50 meV left. The size correction (after Kumagai and Oba) uses a static permittivity of 15 to 25 by axis. Of two sites it is on the one that is lowest at a charge of +1, by 0.03 eV in PBEsol. Its other charges were started only there, and on another site its levels may differ.", "Only the nearest neighbours are listed, so longer bonds may be left out.", "In such a compound of Bi, HSE06's gap may be too wide as well as too narrow, and the levels' depths err with it.", "The remaining notes are on the crystal's structure and ground state.", "With spin–orbit coupling a gap in r²SCAN is usually too narrow, so it needn't be nearer the real one than the gap without."], "caution": "Some of these results are doubtful; see the notes after them.", "values": {"host_band_gap_eV": 4.29, "stable_charges": null, "transition_levels": [{"charges": "+1/-1", "above_valence_band_eV": null, "below_conduction_band_eV": null}]}, "structure": {"cell": {"a": 12.056, "b": 4.917, "c": 5.507, "beta": 104.96}, "sites": [["Bi", "4e", 0, 0.2379, 0.25], ["Sb", "4c", 0.25, 0.25, 0], ["O", "8f", 0.0963, 0.0921, 0.9614], ["O", "8f", 0.1879, 0.4599, 0.6828]], "relaxed_in": "r²SCAN", "starting_structure": "a measured one from the Crystallography Open Database"}, "ground_state": {"method": "r²SCAN", "program": "our DFT code", "energy_above_hull_meV_per_atom": 0, "magnetic_order": "none"}, "notes_on_the_results": {"notes": ["VASP then ran HSE06 on four of the defect's structures and on the perfect cell, with the atoms held. Those are the states that were stable in r²SCAN or might become so, and the hybrid hasn't tested any other charge. The valence-band top is the perfect cell's highest level, moved by r²SCAN's step from its k-point to the true top, and the gap of 4.3 eV is HSE06's by our DFT code. These values leave out spin–orbit coupling, which narrows the ground state's gap by 0.19 eV.", "As the Fermi level rises through the gap, the defect's charge seems to go from +1 to −1. (+1/−1) isn't settled: at a charge of 0, the study in r²SCAN, with self-interaction taken out, traps its electron, and the hybrid binds it less than that study does, and by under 0.6 eV if at all, on a structure from that study. Whatever that state's energy, the charges +1 and −1 cross 3.77 eV above the valence-band top and 0.52 eV below the conduction-band bottom, so the donor level is at least that deep. The charge of −1 may not be stable at all, since the state at a charge of 0 may lie lower.", "Counting from the valence-band top, the study from r²SCAN's energies, in the same gap, has (+1/0) at 3.70 eV; (0/−1) at 3.81 eV. That study's energy at a charge of 0 isn't plain r²SCAN's, whose self-interaction tends to spread a carrier. The trapped electron's energy is taken from its orbital, as calculated in the same structure without that carrier. Not all of that study's levels are settled.", "At a charge of +1, it has 1 Sb at 2.04 Å and 2 Bi at 2.43 to 2.55 Å, where O had 1 Sb at 1.97 Å and 2 Bi at 2.15 to 2.31 Å. At a charge of −1, it has 2 Bi at 2.29 Å, 3 O at 2.43 to 2.76 Å and 1 Sb at 2.47 Å, where O had 1 Sb at 1.97 Å, 2 Bi at 2.15 to 2.31 Å and 2 O at 2.62 Å, and lies 0.8 Å off the site.", "With self-interaction taken out, the study in r²SCAN traps an electron 0.59 eV from the conduction-band bottom, at a charge of 0. Methods can differ by half an eV or more on such a carrier, even on one structure.", "These further numbers aren't settled. A state at a charge of 0 isn't counted, since a carrier is bound less than in r²SCAN with its self-interaction taken out. If it is counted, then by HSE06's own states, at +1, 0 and −1, the metastable (+1/0) lies 0.18 eV below the conduction-band bottom.", "The remaining notes are on the crystal's structure and ground state.", "Without spin–orbit coupling, a wide gap in r²SCAN of an oxide of Bi is typically within about 10% of the measured edge of absorption."]}, "run_times": {"this_property": ["Our DFT code, r²SCAN single point (12 atoms, 60 k-points): 7 s on 4 vCPUs (AMD EPYC).", "Our DFT code, HSE06 single point with band energies (12 atoms, 48 k-points, bands at 1 k-point): 37 s on 16 vCPUs (AMD EPYC).", "Our DFT code, r²SCAN single point with band energies (12 atoms, 120 k-points, bands at 4 k-points): 11 s on 4 vCPUs (AMD EPYC).", "Our DFT code, r²SCAN DFPT Γ-point phonons, permittivity and Born charges with their ground state (12 atoms, 60 k-points, further k-points of its own for the field's response): 15 s on 16 vCPUs (AMD EPYC).", "pydefect, finite-size charge corrections, 19 runs: 2 to 3 s each on 4 vCPUs (AMD EPYC), summing to 53 s.", "Its runs, timed or not, include those on the perfect crystal, and the semilocal search for the defect's structures."]}}